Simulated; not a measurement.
{"formula": "Cs2HfF6", "space_group": "P-3m1", "property": "relaxed structure and ground state", "method": {"name": "rev-vdW-DF2", "program": "VASP 6.6.1", "in_general": "The crystal is relaxed with density functional theory in VASP, a plane-wave PAW code, using rev-vdW-DF2, a nonlocal van der Waals functional, with spin. DFT starts from a learned potential's guess (PET-MAD or PET-OMat) where that lies near the starting structure, and from the starting structure too where the guess goes far. A few collinear magnetic orders are tried wherever a moment survives, and the relaxation keeps the starting symmetry unless such an order lowers it. All this is at 0 K, for perfectly ordered crystals, without zero-point energy, spin–orbit coupling or a Hubbard U. VASP gives the energies, forces and stresses, and our own optimiser moves the atoms and the cell, with the stress corrected for the finite cutoff."}, "structure": {"cell": {"a": 6.376, "c": 4.982}, "sites": [["Cs", "2d", "1/3", "2/3", 0.3014], ["Hf", "1a", 0, 0, 0], ["F", "6i", 0.1523, 0.8477, 0.7768]], "relaxed_in": "rev-vdW-DF2", "starting_structure": "a measured one from the Crystallography Open Database", "before_relaxation": {"space_group": "P-3m1", "cell": {"a": 6.39, "c": 5}, "sites": [["Cs", "2d", "1/3", "2/3", 0.308], ["Hf", "1a", 0, 0, 0], ["F", "6i", 0.16, 0.84, 0.802]]}}, "values": {"volume_Å3_per_atom": 19.49, "density_g_per_cm3": 5.29, "formation_energy_eV_per_atom": -3.577, "band_gap_eV": 7.36, "least_direct_gap_eV": 7.38, "magnetic_order": "none"}, "measured": ["Measured at an unlisted temperature: a = 6.390 Å and c = 5.000 Å (Bode and Teufer, Zeitschrift für anorganische und allgemeine Chemie 283, 18, 1956; COD 1534289). The relaxed volume is 0.8% smaller. In the measured cell, the relaxed fractional coordinates put every atom within 0.16 Å of its measured place."], "notes_on_the_results": {"notes": ["Relaxed Cs₂HfF₆: space group P-3m1, 9 atoms in the primitive cell, 19.49 Å³ per atom, 5.29 g/cm³", "Neighbours: Cs has 12 F (3 at 3.10, 6 at 3.22 and 3 at 3.29 Å) [CsF₁₂ anticuboctahedron]. Hf has 6 F at 2.02 Å [HfF₆ octahedron]. F has 1 Hf at 2.02 Å and 4 Cs (1 at 3.10, 2 at 3.22 and 1 at 3.29 Å). The shortest Cs–Hf distance is 3.98 Å.", "DFT ends in this structure both from the starting structure and from a learned potential's guess.", "Formation energy: −3.577 eV per atom, from bcc Cs (space group Im-3m), hcp Hf (space group P6_3/mmc) and F₂ molecules.", "Magnetism: no moments survive from a start with parallel spins.", "Band gap (rev-vdW-DF2): 7.36 eV, indirect, from a point near k = (0.06, 0.06, 0) to Γ. At their nearest, the two edges' k-points lie 0.13 Å⁻¹ apart. The least direct gap is 7.38 eV, at Γ. Here k is in the reciprocal axes of the conventional cell."]}, "run_times": {"this_calculation": ["VASP, rev-vdW-DF2 single point, 3 runs (9 atoms): from 27 s (36 k-points, spin-polarised, light settings) to 60 s (150 k-points) on 16 vCPUs, summing to 2.0 min.", "The learned potential PET-OMat, finite-difference Hessian to precondition DFT's relaxation, 2 runs (9 atoms): 9 to 10 s each on 4 vCPUs (Intel Xeon).", "VASP, rev-vdW-DF2 relaxation, 2 runs (9 atoms, 36 k-points): 99 s (5 steps) and 1.9 min (4 steps) on 16 vCPUs (AMD EPYC).", "VASP, rev-vdW-DF2 single point with band energies (9 atoms, 60 k-points, bands at 102 k-points): 3.9 min on 16 vCPUs (Intel Xeon).", "Together these used 2.5 vCPU-hours."]}}